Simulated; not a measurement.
{"material": "amorphous SiO₂/largely crystalline HfO₂ with an oxide layer of 75% Ti and 25% Ga", "family": "dipole layers between amorphous silica and largely crystalline hafnia", "design": {"dopant": "Ga", "codopant": "Ti", "share": 75}, "added_cations_1e14_per_cm2": {"Ga": 1.81, "Ti": 5.44}, "method": "Learned potentials made this structure. NEP89 quenched the two films, and PET-MAD relaxed them, and then, with every mass set to 25 u, melted the middle of the stack at 5000 K, held it at 3200 K for 4.5 ps, cooled it to 1400 K in 9 ps and then to 100 K, and relaxed it. r²SCAN at 500 eV (PAW, Γ point, dipole correction) then relaxed it for up to 12 steps, towards 0.12 eV/Å. Atoms tagged 0 stayed where the potentials put them, and those tagged 2 moved as one body. The undoped stacks' and crystalline oxides' values were calculated beforehand in the DFT code, with the same PAW files. A threshold shift is the vacuum step of a blank, which is the same stack with a layer of HfO₂, less this stack's.", "check_against_measurements": "This method missed its check: for six elements, differences between mean shifts were 0.32 V off, where 0.25 was allowed and predicting no change gives 0.44. That supports a large change's direction, and not its size. The other quantities are unchecked. No measured shift was compared for Ga. Measured with Ti alone, in other stacks: about +0.25 V for 1 nm of its oxide (Maeng et al., Applied Physics Letters 96, 082905, 2010).", "limits": "There is no silicon channel, gate metal or fixed charge, and the layer was put at the interface by hand. The potentials have no explicit long-range electrostatics. PET-MAD's energies favour large dipoles more than r²SCAN's do, so it probably exaggerates differences between layers. The slab's free faces can set its gap. The melt's height is fixed by an assumed volume for each oxide, which the added thickness mostly repeats.", "note": "This is one small glass. Its step scatters from glass to glass by 0.6 to 1.2 V, depending on the layer, so only the mean of many is a prediction. A state's shares are as the DFT code divides it among the atoms, and another division would give other shares.", "zero_of_the_shifts": "The blank only adds HfO₂ to HfO₂, which should shift nothing, yet its vacuum step lies 0.26 ± 0.05 V from that of the stack with no layer, for an unknown cause. So the zero of these shifts is unsure by about that much, and those from the blank were mostly more negative than the measured ones.", "threshold_shift_of_all_cells_V": {"mean": 0.003, "standard_error": 0.065, "cells": 126, "mean_from_the_stack_with_no_layer": 0.259}, "r2SCAN": {"vacuum_step_hafnia_less_silica_eV": -1.592, "slab_gap_eV": 3.427, "highest_filled_state_shares": {"O": 0.95, "Si": 0.0, "Hf": 0.04, "Ti": 0.0, "Ga": 0.0}, "lowest_empty_state_shares": {"O": 0.18, "Si": 0.0, "Hf": 0.06, "Ti": 0.75, "Ga": 0.0}, "threshold_shift_V": 0.068, "largest_force_left_eV_per_angstrom": 0.094, "dopants": {"Ga": {"effective_coordination_number": 3.99, "oxygen_bond_angstrom": 1.856, "share_of_its_oxygens_on_Si": 0.12, "share_of_its_oxygens_on_Hf": 0.75}, "Ti": {"effective_coordination_number": 3.81, "oxygen_bond_angstrom": 1.829, "share_of_its_oxygens_on_Si": 0.29, "share_of_its_oxygens_on_Hf": 0.57}}, "Si_O_Si_bridges": 44, "oxygens_on_one_Si": 8, "O_O_bonds": 0}, "structure_from_the_learned_potentials": {"cell_angstrom": [10.5, 10.5, 29.0], "elements": "O Si Si O O O Si O O O O Si O Si Si O Si Si O O O Si Si O O O O O O O O O Si O O O Si Si O O O Si O O O O Si O Si O Si O O O O Si O O Si Si O O Si Si O O Si O Si O O O Hf O O Hf O O Hf O O O Hf Hf Hf O O Hf O O Hf O O Hf O O O Hf O O O O O O Hf Hf O O O O O O O O O O O Hf Hf O O O O O O Hf Hf O O Hf O O Hf Hf Hf O O O O Hf O Hf Hf Hf O Ti O O O O O O Ti O O Ti O Ga O Ga O O O Ti Ti Ti O", "tags": "11011110011110101111101110110111100101000000001100000110011111001001000012212211222112212211122211111112211121121222122111212212221122222111122111111111111111111111111", "positions_angstrom": [[1.518, 2.537, 9.785], [1.565, 7.942, 9.606], [0.545, 3.571, 9.024], [0.564, 2.898, 12.214], [10.44, 4.586, 10.106], [8.448, 3.18, 12.262], [4.679, 2.086, 11.918], [4.433, 6.752, 5.437], [5.133, 9.379, 5.933], [7.178, 7.893, 12.428], [4.85, 5.482, 9.665], [9.925, 5.979, 10.762], [9.607, 1.056, 13.303], [8.955, 9.348, 7.074], [7.228, 9.232, 11.558], [5.259, 4.156, 5.493], [10.159, 10.268, 14.121], [5.939, 0.105, 13.768], [0.517, 9.376, 13.051], [4.951, 1.324, 10.502], [7.228, 5.312, 12.728], [8.358, 6.497, 8.327], [1.867, 9.687, 12.153], [5.8, 3.18, 12.253], [3.285, 2.881, 11.728], [4.256, 7.725, 7.875], [8.608, 6.427, 9.917], [9.749, 5.684, 12.327], [6.817, 6.023, 8.251], [8.61, 9.474, 10.718], [8.933, 9.615, 14.912], [7.067, 10.496, 12.605], [5.9, 0.352, 9.632], [9.848, 2.943, 8.05], [9.446, 10.3, 8.288], [3.141, 9.318, 13.068], [4.066, 5.213, 5.871], [1.836, 2.283, 11.368], [5.896, 3.523, 7.904], [5.955, 1.586, 5.978], [10.474, 4.151, 5.76], [6.244, 3.152, 6.358], [1.408, 8.662, 8.111], [2.59, 8.597, 5.87], [10.284, 9.016, 6.148], [8.441, 7.936, 7.648], [7.081, 4.009, 11.793], [9.661, 1.355, 10.623], [6.064, 0.06, 6.592], [7.864, 3.404, 6.171], [1.165, 8.214, 6.578], [2.559, 4.74, 5.424], [1.379, 4.453, 7.927], [7.396, 0.985, 9.52], [1.864, 0.732, 11.737], [1.242, 4.994, 6.375], [0.971, 6.608, 6.406], [2.568, 6.679, 9.495], [9.648, 2.09, 12.074], [8.831, 0.267, 9.736], [6.038, 9.425, 10.432], [7.035, 4.145, 10.186], [9.262, 3.897, 6.835], [3.867, 6.323, 8.664], [2.053, 9.007, 10.697], [5.434, 0.229, 8.091], [4.122, 8.143, 6.276], [0.329, 7.254, 10.354], [6.134, 4.733, 8.965], [9.126, 5.378, 7.477], [7.634, 10.082, 6.434], [3.843, 5.244, 7.47], [1.856, 2.272, 18.937], [5.491, 7.733, 21.76], [5.489, 10.456, 21.566], [2.038, 9.607, 19.666], [8.99, 7.733, 21.758], [7.242, 5.247, 23.521], [7.563, 9.568, 16.401], [7.372, 3.947, 19.465], [8.993, 10.456, 21.567], [0.24, 2.806, 23.571], [8.99, 3.954, 23.148], [9.237, 4.697, 19.377], [4.186, 7.725, 17.915], [3.739, 5.247, 23.521], [8.988, 2.482, 21.758], [10.257, 7.584, 18.285], [3.739, 8.055, 23.573], [7.24, 2.805, 23.576], [9.1, 0.077, 19.278], [7.245, 0.691, 19.844], [7.162, 7.732, 15.702], [8.992, 9.203, 23.15], [0.241, 8.055, 23.573], [0.241, 10.498, 23.524], [0.798, 5.761, 17.642], [1.993, 5.577, 19.305], [3.188, 3.944, 18.675], [1.869, 2.544, 16.931], [5.745, 6.224, 17.693], [7.185, 6.559, 20.025], [3.364, 8.861, 16.219], [0.239, 5.248, 23.521], [1.991, 3.953, 23.148], [3.187, 4.175, 16.606], [4.676, 3.385, 15.648], [0.028, 9.099, 19.664], [7.24, 10.496, 23.524], [3.944, 6.336, 19.758], [4.017, 9.101, 19.468], [8.992, 5.207, 21.564], [4.901, 6.693, 14.069], [1.991, 10.456, 21.566], [5.491, 5.207, 21.565], [5.491, 2.482, 21.761], [1.746, 4.458, 15.252], [5.491, 3.954, 23.148], [7.24, 6.618, 22.048], [0.769, 3.872, 19.623], [5.205, 1.56, 17.802], [0.093, 6.365, 19.963], [1.991, 2.482, 21.758], [8.622, 0.833, 17.296], [3.74, 2.806, 23.574], [3.74, 1.367, 22.049], [5.348, 0.165, 19.237], [7.241, 8.055, 23.575], [1.989, 5.207, 21.565], [1.991, 9.203, 23.149], [0.261, 1.213, 19.858], [5.845, 9.317, 17.739], [0.239, 6.617, 22.047], [5.491, 9.204, 23.15], [0.239, 1.367, 22.048], [1.99, 7.734, 21.757], [3.74, 10.497, 23.524], [2.424, 2.117, 14.188], [9.641, 3.269, 14.941], [1.167, 6.381, 15.688], [9.913, 6.052, 14.878], [7.239, 1.368, 22.05], [3.74, 6.618, 22.047], [5.913, 5.265, 19.516], [9.591, 3.329, 17.9], [6.623, 6.895, 13.906], [5.516, 9.151, 14.278], [8.758, 6.109, 17.917], [3.206, 6.17, 16.893], [3.46, 1.181, 19.878], [8.653, 8.936, 18.016], [6.538, 0.756, 15.204], [3.745, 8.206, 14.369], [1.823, 0.149, 18.0], [4.775, 1.061, 13.183], [5.816, 2.189, 16.27], [7.197, 3.272, 16.63], [7.364, 6.188, 16.719], [2.043, 7.768, 18.738], [1.678, 9.734, 16.408], [0.564, 8.243, 16.522], [2.267, 7.215, 14.314], [0.705, 0.387, 15.283], [8.988, 4.92, 13.904], [1.165, 2.555, 15.091], [8.843, 2.571, 16.567], [7.457, 5.4, 15.034]]}, "structure_after_r2SCAN": {"cell_angstrom": [10.5, 10.5, 29.0], "elements": "O Si Si O O O Si O O O O Si O Si Si O Si Si O O O Si Si O O O O O O O O O Si O O O Si Si O O O Si O O O O Si O Si O Si O O O O Si O O Si Si O O Si Si O O Si O Si O O O Hf O O Hf O O Hf O O O Hf Hf Hf O O Hf O O Hf O O Hf O O O Hf O O O O O O Hf Hf O O O O O O O O O O O Hf Hf O O O O O O Hf Hf O O Hf O O Hf Hf Hf O O O O Hf O Hf Hf Hf O Ti O O O O O O Ti O O Ti O Ga O Ga O O O Ti Ti Ti O", "tags": "11011110011110101111101110110111100101000000001100000110011111001001000012212211222112212211122211111112211121121222122111212212221122222111122111111111111111111111111", "positions_angstrom": [[1.56, 2.573, 9.761], [1.591, 7.942, 9.581], [0.545, 3.571, 9.024], [0.638, 2.882, 12.236], [10.451, 4.589, 10.104], [8.501, 3.217, 12.164], [4.723, 2.204, 11.865], [4.433, 6.752, 5.437], [5.133, 9.379, 5.933], [7.244, 8.007, 12.378], [4.858, 5.484, 9.671], [9.963, 6.007, 10.728], [9.572, 1.042, 13.128], [8.955, 9.348, 7.074], [7.266, 9.324, 11.491], [5.259, 4.156, 5.493], [10.182, 10.288, 13.946], [6.014, 0.297, 13.692], [0.636, 9.43, 12.926], [4.994, 1.405, 10.474], [7.339, 5.403, 12.511], [8.358, 6.497, 8.327], [1.993, 9.742, 12.051], [5.844, 3.297, 12.21], [3.33, 2.996, 11.666], [4.256, 7.725, 7.875], [8.62, 6.43, 9.916], [9.874, 5.715, 12.294], [6.817, 6.023, 8.251], [8.666, 9.57, 10.702], [8.951, 9.592, 14.674], [7.055, 10.614, 12.477], [5.925, 0.41, 9.608], [9.848, 2.943, 8.05], [9.446, 10.3, 8.288], [3.331, 9.472, 12.914], [4.066, 5.213, 5.871], [1.91, 2.334, 11.325], [5.896, 3.523, 7.904], [5.955, 1.586, 5.978], [10.474, 4.151, 5.76], [6.244, 3.152, 6.358], [1.408, 8.662, 8.111], [2.59, 8.597, 5.87], [10.284, 9.016, 6.148], [8.441, 7.936, 7.648], [7.153, 4.04, 11.695], [9.725, 1.454, 10.508], [6.064, 0.06, 6.592], [7.864, 3.404, 6.171], [1.165, 8.214, 6.578], [2.559, 4.74, 5.424], [1.379, 4.453, 7.927], [7.418, 1.046, 9.485], [1.973, 0.778, 11.613], [1.242, 4.994, 6.375], [0.971, 6.608, 6.406], [2.558, 6.652, 9.483], [9.69, 2.134, 11.98], [8.858, 0.34, 9.696], [6.073, 9.469, 10.373], [7.098, 4.107, 10.098], [9.262, 3.897, 6.835], [3.867, 6.323, 8.664], [2.153, 9.004, 10.634], [5.434, 0.229, 8.091], [4.122, 8.143, 6.276], [0.334, 7.297, 10.32], [6.134, 4.733, 8.965], [9.126, 5.378, 7.477], [7.634, 10.082, 6.434], [3.843, 5.244, 7.47], [1.83, 2.376, 18.619], [5.462, 7.867, 21.419], [5.461, 10.59, 21.225], [1.988, 9.694, 19.357], [8.962, 7.866, 21.417], [7.214, 5.38, 23.18], [7.472, 9.586, 16.07], [7.377, 4.06, 19.241], [8.964, 10.59, 21.226], [0.211, 2.94, 23.23], [8.962, 4.087, 22.807], [9.258, 4.732, 19.104], [4.18, 7.812, 17.674], [3.711, 5.381, 23.18], [8.96, 2.616, 21.417], [10.213, 7.656, 17.943], [3.711, 8.189, 23.232], [7.212, 2.939, 23.236], [9.062, 0.127, 18.95], [7.208, 0.79, 19.491], [7.248, 7.688, 15.435], [8.963, 9.336, 22.809], [0.212, 8.189, 23.232], [0.213, 10.631, 23.183], [0.821, 5.838, 17.305], [1.977, 5.679, 18.989], [3.179, 4.054, 18.354], [1.82, 2.705, 16.629], [5.714, 6.258, 17.373], [7.086, 6.718, 19.688], [3.369, 8.97, 16.006], [0.211, 5.381, 23.18], [1.963, 4.086, 22.807], [3.193, 4.297, 16.3], [4.759, 3.632, 15.392], [-0.0, 9.167, 19.319], [7.212, 10.629, 23.183], [3.929, 6.451, 19.434], [3.971, 9.224, 19.186], [8.964, 5.34, 21.223], [4.991, 6.863, 13.847], [1.963, 10.589, 21.226], [5.463, 5.341, 21.224], [5.463, 2.616, 21.42], [1.78, 4.565, 14.882], [5.463, 4.087, 22.807], [7.212, 6.752, 21.707], [0.771, 3.975, 19.343], [5.116, 1.612, 17.435], [0.07, 6.456, 19.626], [1.963, 2.615, 21.418], [8.632, 0.838, 17.002], [3.712, 2.94, 23.233], [3.712, 1.5, 21.708], [5.309, 0.265, 18.916], [7.213, 8.188, 23.234], [1.961, 5.34, 21.224], [1.962, 9.336, 22.808], [0.234, 1.289, 19.53], [5.823, 9.358, 17.478], [0.211, 6.751, 21.706], [5.463, 9.337, 22.809], [0.211, 1.501, 21.707], [1.962, 7.867, 21.416], [3.712, 10.63, 23.184], [2.587, 2.122, 14.088], [9.641, 3.332, 14.761], [1.219, 6.491, 15.378], [9.863, 6.166, 14.811], [7.211, 1.501, 21.709], [3.712, 6.752, 21.706], [5.896, 5.348, 19.205], [9.605, 3.275, 17.696], [6.726, 6.852, 13.707], [5.638, 9.431, 14.435], [8.763, 6.114, 17.656], [3.208, 6.284, 16.547], [3.458, 1.331, 19.557], [8.594, 8.96, 17.704], [6.759, 1.043, 14.984], [3.838, 8.318, 14.212], [1.828, 0.271, 17.706], [4.815, 1.215, 13.148], [5.832, 2.37, 16.014], [7.214, 3.352, 16.563], [7.362, 6.168, 16.486], [2.029, 7.854, 18.438], [1.698, 9.836, 16.142], [0.593, 8.339, 16.224], [2.352, 7.37, 14.034], [0.696, 0.494, 15.064], [9.051, 4.962, 13.824], [1.225, 2.657, 14.781], [8.829, 2.576, 16.346], [7.449, 5.312, 14.841]]}, "run_times": ["melt and quench of 2 cells with the learned potential PET-MAD, 64 runs (167 atoms): 2,525 to 5,817 s each on 4 vCPUs (AMD EPYC, Intel Xeon).", "r²SCAN relaxation, 128 runs (167 atoms): 104 to 1,191 s each on 16 vCPUs (AMD EPYC, Intel Xeon).", "HSE06 single point, 4 runs (167 atoms): 773 to 1,158 s each on 16 vCPUs (Intel Xeon)."]}